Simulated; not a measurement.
{"material": "amorphous SiO₂/largely crystalline HfO₂ with an oxide layer of 50% Al and 50% Tm", "family": "dipole layers between amorphous silica and largely crystalline hafnia", "design": {"dopant": "Tm", "codopant": "Al", "share": 50}, "added_cations_1e14_per_cm2": {"Al": 3.63, "Tm": 3.63}, "method": "Learned potentials made this structure. NEP89 quenched the two films, and PET-MAD relaxed them, and then, with every mass set to 25 u, melted the middle of the stack at 5000 K, held it at 3200 K for 4.5 ps, cooled it to 1400 K in 9 ps and then to 100 K, and relaxed it. r²SCAN in our DFT code at 500 eV (PAW, Γ point, dipole correction) then relaxed it for up to 12 steps, towards 0.12 eV/Å. Atoms tagged 0 stayed where the potentials put them, and those tagged 2 moved as one body. The undoped stacks' and crystalline oxides' values were calculated beforehand in our DFT code, with the same PAW files. A threshold shift is the vacuum step of a blank, which is the same stack with a layer of HfO₂, less this stack's. The learned potential is poor for open 4f shells, so it melted Lu in place of Tm, and only the DFT relaxation tells the two apart. There Tm is trivalent, with its 4f electrons held in the core, so their levels are left out of the gap.", "check_against_measurements": "This method missed its check: for six elements, differences between mean shifts were 0.32 V off, where 0.25 was allowed and predicting no change gives 0.44. That supports a large change's direction, and not its size. The other quantities are unchecked. Measured with Al alone, in other stacks: +40 mV for each 10¹⁴/cm² (Suarez-Segovia et al., IEEE Electron Device Letters), and +0.12 V for 0.56 nm of its oxide (Zheng et al., IEEE Transactions on Electron Devices, 2022). No measured shift was compared for Tm.", "limits": "There is no silicon channel, gate metal or fixed charge, and the layer was put at the interface by hand. The potentials have no explicit long-range electrostatics. PET-MAD's energies favour large dipoles more than r²SCAN's do, so it probably exaggerates differences between layers. The slab's free faces can set its gap. The melt's height is fixed by an assumed volume for each oxide, which the added thickness mostly repeats.", "note": "This is one small glass. Its step scatters from glass to glass by 0.6 to 1.2 V, depending on the layer, so only the mean of many is a prediction. A state's shares are as our DFT code divides it among the atoms, and another division would give other shares.", "caution": "Some of these results are doubtful; see the notes after them.", "zero_of_the_shifts": "The blank only adds HfO₂ to HfO₂, which should shift nothing, yet its vacuum step lies 0.26 ± 0.05 V from that of the stack with no layer, for an unknown cause. So the zero of these shifts is unsure by about that much, and those from the blank were mostly more negative than the measured ones. This layer's mean shift is negative from the blank and positive from the stack with no layer, so the calculation doesn't show which way it moves a threshold.", "threshold_shift_of_all_cells_V": {"mean": -0.088, "standard_error": 0.086, "cells": 127, "mean_from_the_stack_with_no_layer": 0.173}, "r2SCAN": {"vacuum_step_hafnia_less_silica_eV": -1.677, "slab_gap_eV": 4.434, "highest_filled_state_shares": {"O": 0.96, "Si": 0.01, "Hf": 0.03, "Al": 0.0, "Tm": 0.01}, "lowest_empty_state_shares": {"O": 0.4, "Si": 0.0, "Hf": 0.6, "Al": 0.0, "Tm": 0.0}, "threshold_shift_V": -0.247, "largest_force_left_eV_per_angstrom": 0.04, "dopants": {"Al": {"effective_coordination_number": 4.25, "oxygen_bond_angstrom": 1.805, "share_of_its_oxygens_on_Si": 0.2, "share_of_its_oxygens_on_Hf": 0.73}, "Tm": {"effective_coordination_number": 5.48, "oxygen_bond_angstrom": 2.24, "share_of_its_oxygens_on_Si": 0.33, "share_of_its_oxygens_on_Hf": 0.72}}, "Si_O_Si_bridges": 44, "oxygens_on_one_Si": 8, "O_O_bonds": 0}, "structure_from_the_learned_potentials": {"cell_angstrom": [10.5, 10.5, 29.0], "elements": "O O O O O Si O Si O O O O Si O Si O Si O Si O O O O Si O Si Si Si O Si O O O Si O Si Si O Si Si O O Si O O Si O Si O O O O O O O Si Si O O O O Si O O O O O O Si O O Si O O O O Hf O Hf Hf Hf Hf O O O O O O O Hf O O O O O O Hf O Hf Hf O O O O O O Hf O O O O Hf O Hf O O O Hf O Hf O O O O Hf O O O O O Hf Hf Hf O O Hf Hf O O Hf O Hf Hf Hf O O Al O O O O Tm Tm O O O Al O Tm Al O O Tm Al", "tags": "11101000101010011001111111101001000111111101001000110011101000000100001011211122222121222121112122121111212211212121222222112212221211111211211211111111111111111111", "positions_angstrom": [[4.294, 1.601, 10.774], [2.436, 7.914, 10.284], [5.502, 6.138, 11.734], [7.817, 4.798, 8.238], [7.969, 5.735, 12.422], [1.522, 1.25, 6.487], [5.402, 3.393, 7.981], [4.64, 0.647, 6.618], [5.868, 3.465, 11.646], [2.52, 8.545, 5.667], [4.123, 4.719, 9.997], [1.077, 5.396, 6.968], [4.464, 0.367, 9.715], [9.558, 6.74, 8.199], [8.636, 4.002, 7.082], [9.367, 1.07, 9.62], [2.118, 8.096, 11.889], [3.071, 0.876, 6.373], [10.462, 2.067, 8.84], [1.399, 1.644, 13.078], [1.58, 9.575, 12.298], [7.48, 6.61, 9.968], [9.798, 0.271, 12.181], [8.244, 5.849, 14.03], [8.939, 2.719, 11.56], [6.349, 9.667, 11.798], [0.686, 0.228, 13.01], [1.106, 8.886, 6.384], [7.849, 4.584, 14.968], [4.436, 5.568, 5.986], [0.708, 10.421, 5.924], [0.584, 2.95, 10.071], [4.964, 9.688, 5.984], [10.241, 6.297, 6.78], [1.336, 2.779, 5.881], [4.63, 2.465, 12.103], [4.812, 4.716, 11.448], [4.529, 1.8, 13.544], [0.644, 5.793, 13.142], [8.837, 1.117, 11.202], [3.385, 7.754, 12.792], [9.544, 5.032, 10.227], [2.011, 4.146, 6.514], [7.358, 0.464, 11.545], [1.316, 8.785, 8.011], [4.153, 4.334, 8.466], [0.398, 4.381, 12.353], [5.995, 3.208, 6.456], [0.04, 7.7, 6.002], [4.352, 5.691, 7.606], [0.882, 7.046, 12.171], [5.503, 9.539, 13.21], [7.597, 3.036, 6.351], [9.241, 5.176, 6.112], [2.991, 10.262, 9.47], [10.095, 3.773, 11.074], [7.033, 6.7, 11.512], [9.753, 3.099, 7.822], [7.171, 8.275, 11.804], [5.626, 4.54, 5.592], [3.855, 8.33, 7.906], [4.02, 8.399, 6.276], [4.667, 7.1, 5.54], [5.421, 1.825, 5.852], [1.115, 1.322, 8.032], [5.37, 9.761, 10.495], [2.792, 3.655, 7.867], [5.012, 0.698, 8.202], [2.661, 8.774, 8.928], [3.067, 4.83, 5.472], [3.656, 3.879, 12.357], [8.626, 5.834, 9.167], [4.933, 3.591, 18.281], [5.897, 5.81, 19.879], [2.361, 2.171, 23.527], [3.708, 6.544, 17.901], [4.169, 10.108, 19.257], [7.56, 10.35, 14.818], [7.61, 8.568, 23.1], [2.359, 5.982, 22.005], [0.61, 8.569, 23.103], [0.61, 3.318, 23.102], [7.611, 7.095, 21.712], [2.754, 9.065, 18.197], [0.61, 9.82, 21.518], [5.765, 8.804, 15.92], [0.611, 1.847, 21.712], [5.861, 7.423, 23.526], [0.611, 4.57, 21.52], [9.649, 3.924, 16.433], [9.358, 9.862, 23.473], [9.31, 0.147, 19.847], [0.557, 8.11, 19.037], [8.889, 8.648, 16.171], [9.359, 2.171, 23.526], [9.049, 5.82, 17.128], [4.111, 8.568, 23.103], [7.609, 1.846, 21.712], [4.084, 5.027, 19.394], [5.859, 5.982, 22.004], [3.671, 4.196, 15.932], [0.25, 10.35, 17.362], [8.264, 7.861, 18.717], [4.101, 6.996, 15.435], [2.36, 7.422, 23.528], [7.691, 0.408, 17.704], [5.859, 0.733, 22.002], [9.36, 7.421, 23.528], [5.553, 8.736, 18.643], [1.151, 5.968, 17.751], [4.108, 4.568, 21.521], [7.513, 9.615, 19.304], [7.61, 9.819, 21.516], [10.015, 7.515, 17.343], [4.108, 9.818, 21.519], [10.298, 3.369, 18.23], [2.358, 9.863, 23.476], [2.359, 0.733, 22.003], [0.61, 7.096, 21.713], [9.36, 0.733, 22.001], [5.86, 2.172, 23.527], [5.859, 4.614, 23.478], [6.0, 2.198, 16.146], [9.397, 5.658, 19.851], [7.61, 3.318, 23.103], [4.11, 1.846, 21.713], [6.289, 6.232, 17.223], [4.11, 7.095, 21.716], [7.608, 4.569, 21.519], [2.357, 4.613, 23.479], [7.633, 5.748, 18.751], [9.36, 5.982, 22.003], [6.343, 2.006, 18.066], [2.346, 6.158, 19.952], [6.013, 0.626, 19.824], [1.837, 9.94, 15.97], [2.422, 5.876, 15.947], [9.359, 4.611, 23.476], [2.337, 0.567, 19.866], [9.096, 0.296, 16.035], [5.86, 9.864, 23.475], [0.654, 4.681, 19.358], [0.652, 10.072, 19.345], [4.11, 3.318, 23.104], [2.328, 1.425, 15.876], [9.195, 2.174, 15.726], [7.378, 8.621, 15.252], [9.879, 6.025, 14.164], [7.369, 7.124, 14.434], [4.428, 0.981, 17.85], [1.981, 5.533, 14.017], [3.072, 2.636, 17.42], [2.335, 3.062, 14.228], [7.457, 3.791, 17.882], [0.319, 10.272, 14.609], [1.029, 4.064, 15.806], [5.105, 7.555, 17.077], [3.5, 9.673, 14.97], [5.389, 0.434, 14.991], [2.174, 7.346, 18.563], [2.466, 3.71, 19.148], [1.292, 7.848, 16.181], [5.994, 4.409, 16.134], [4.293, 8.306, 14.167]]}, "structure_after_r2SCAN": {"cell_angstrom": [10.5, 10.5, 29.0], "elements": "O O O O O Si O Si O O O O Si O Si O Si O Si O O O O Si O Si Si Si O Si O O O Si O Si Si O Si Si O O Si O O Si O Si O O O O O O O Si Si O O O O Si O O O O O O Si O O Si O O O O Hf O Hf Hf Hf Hf O O O O O O O Hf O O O O O O Hf O Hf Hf O O O O O O Hf O O O O Hf O Hf O O O Hf O Hf O O O O Hf O O O O O Hf Hf Hf O O Hf Hf O O Hf O Hf Hf Hf O O Al O O O O Tm Tm O O O Al O Tm Al O O Tm Al", "tags": "11101000101010011001111111101001000111111101001000110011101000000100001011211122222121222121112122121111212211212121222222112212221211111211211211111111111111111111", "positions_angstrom": [[4.342, 1.681, 10.696], [2.487, 7.871, 10.236], [5.618, 6.198, 11.775], [7.817, 4.798, 8.238], [8.147, 5.893, 12.355], [1.522, 1.25, 6.487], [5.402, 3.393, 7.981], [4.64, 0.647, 6.618], [6.002, 3.534, 11.482], [2.52, 8.545, 5.667], [4.173, 4.81, 9.979], [1.077, 5.396, 6.968], [4.477, 0.39, 9.706], [9.558, 6.74, 8.199], [8.636, 4.002, 7.082], [9.374, 1.109, 9.627], [2.199, 8.223, 11.805], [3.071, 0.876, 6.373], [10.462, 2.067, 8.84], [1.626, 1.81, 12.87], [1.718, 9.742, 12.085], [7.461, 6.621, 9.916], [9.924, 0.406, 12.165], [8.468, 6.057, 13.943], [9.035, 2.813, 11.586], [6.48, 9.758, 11.729], [0.892, 0.404, 12.846], [1.106, 8.886, 6.384], [8.069, 4.794, 14.862], [4.436, 5.568, 5.986], [0.708, 10.421, 5.924], [0.622, 2.973, 10.039], [4.964, 9.688, 5.984], [10.241, 6.297, 6.78], [1.336, 2.779, 5.881], [4.794, 2.523, 12.002], [4.943, 4.792, 11.383], [4.784, 1.856, 13.429], [0.823, 5.923, 13.038], [8.917, 1.219, 11.213], [3.488, 7.946, 12.686], [9.583, 5.073, 10.21], [2.011, 4.146, 6.514], [7.446, 0.57, 11.523], [1.316, 8.785, 8.011], [4.153, 4.334, 8.466], [0.551, 4.507, 12.268], [5.995, 3.208, 6.456], [0.04, 7.7, 6.002], [4.352, 5.691, 7.606], [0.934, 7.233, 12.131], [5.733, 9.619, 13.175], [7.597, 3.036, 6.351], [9.241, 5.176, 6.112], [3.012, 10.254, 9.496], [10.188, 3.842, 11.049], [7.13, 6.794, 11.472], [9.753, 3.099, 7.822], [7.311, 8.376, 11.672], [5.626, 4.54, 5.592], [3.855, 8.33, 7.906], [4.02, 8.399, 6.276], [4.667, 7.1, 5.54], [5.421, 1.825, 5.852], [1.115, 1.322, 8.032], [5.436, 9.835, 10.487], [2.792, 3.655, 7.867], [5.012, 0.698, 8.202], [2.661, 8.774, 8.928], [3.067, 4.83, 5.472], [3.84, 3.944, 12.326], [8.626, 5.834, 9.167], [5.298, 3.886, 18.047], [6.267, 6.168, 19.634], [2.769, 2.586, 23.249], [4.073, 6.878, 17.65], [4.574, 10.433, 18.994], [7.841, 10.608, 14.631], [8.019, 8.983, 22.822], [2.767, 6.397, 21.726], [1.019, 8.984, 22.824], [1.019, 3.733, 22.824], [8.019, 7.51, 21.434], [3.115, 9.41, 17.942], [1.018, 10.235, 21.24], [6.155, 9.102, 15.894], [1.019, 2.262, 21.434], [6.27, 7.838, 23.248], [1.019, 4.985, 21.241], [9.91, 4.184, 16.243], [9.767, 10.277, 23.195], [9.708, 0.517, 19.585], [0.943, 8.45, 18.79], [9.257, 8.909, 15.907], [9.768, 2.586, 23.248], [9.396, 6.112, 16.922], [4.519, 8.983, 22.825], [8.018, 2.261, 21.434], [4.466, 5.378, 19.134], [6.268, 6.397, 21.726], [3.924, 4.412, 15.759], [0.548, 10.637, 17.142], [8.642, 8.214, 18.472], [4.503, 7.159, 15.192], [2.768, 7.837, 23.25], [8.066, 0.713, 17.455], [6.268, 1.148, 21.723], [9.768, 7.836, 23.249], [5.922, 9.021, 18.526], [1.518, 6.264, 17.522], [4.516, 4.983, 21.243], [7.91, 9.962, 19.072], [8.018, 10.234, 21.238], [10.333, 7.81, 17.145], [4.517, 10.233, 21.241], [10.625, 3.672, 18.047], [2.766, 10.278, 23.198], [2.768, 1.148, 21.724], [1.019, 7.511, 21.435], [9.769, 1.148, 21.723], [6.268, 2.587, 23.249], [6.268, 5.029, 23.2], [6.392, 2.548, 15.913], [9.819, 6.068, 19.59], [8.018, 3.733, 22.824], [4.519, 2.261, 21.435], [6.656, 6.502, 17.055], [4.518, 7.51, 21.438], [8.016, 4.984, 21.241], [2.766, 5.028, 23.201], [8.018, 6.027, 18.552], [9.769, 6.397, 21.725], [6.768, 2.337, 17.81], [2.751, 6.542, 19.687], [6.387, 1.005, 19.558], [2.156, 10.186, 15.811], [2.73, 6.115, 15.716], [9.768, 5.026, 23.197], [2.744, 0.974, 19.538], [9.428, 0.564, 15.773], [6.269, 10.279, 23.197], [1.028, 5.002, 19.104], [1.042, 10.41, 19.091], [4.519, 3.732, 22.825], [2.632, 1.68, 15.722], [9.602, 2.437, 15.446], [7.69, 8.883, 15.087], [10.104, 6.146, 14.11], [7.633, 7.357, 14.325], [4.877, 1.207, 17.488], [2.227, 5.717, 13.812], [3.429, 2.856, 17.292], [2.498, 3.239, 14.099], [7.86, 4.089, 17.712], [0.632, 10.472, 14.449], [1.293, 4.342, 15.643], [5.499, 7.832, 16.928], [3.819, 9.849, 14.871], [5.677, 0.649, 14.982], [2.526, 7.681, 18.269], [2.849, 4.072, 18.946], [1.673, 8.112, 15.993], [6.176, 4.733, 15.935], [4.501, 8.492, 13.969]]}, "notes_on_the_results": {"known_limit": "Where our DFT code holds a lanthanide's 4f shell in the core, it uses pslibrary's PAW files with an added f projector. That projector was set by agreement with VASP, so a repeat in VASP isn't wholly independent. "}, "run_times": ["melt and quench of 2 cells with the learned potential PET-MAD, 64 runs (164 atoms): 3,037 to 5,929 s each on 4 vCPUs (AMD EPYC, Intel Xeon).", "r²SCAN relaxation in our DFT code, 127 runs (164 atoms): 94 to 840 s each on 16 vCPUs (AMD EPYC, Intel Xeon).", "HSE06 single point in our DFT code, 4 runs (164 atoms): 530 to 1,198 s each on 16 vCPUs (AMD EPYC, Intel Xeon)."]}